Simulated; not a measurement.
{"material": "amorphous SiO₂/largely crystalline HfO₂ with an oxide layer of 50% Mg and 50% Nb", "family": "dipole layers between amorphous silica and largely crystalline hafnia", "design": {"dopant": "Nb", "codopant": "Mg", "share": 50}, "added_cations_1e14_per_cm2": {"Mg": 3.63, "Nb": 3.63}, "method": "Learned potentials made this structure. NEP89 quenched the two films, and PET-MAD relaxed them, and then, with every mass set to 25 u, melted the middle of the stack at 5000 K, held it at 3200 K for 4.5 ps, cooled it to 1400 K in 9 ps and then to 100 K, and relaxed it. r²SCAN at 500 eV (PAW, Γ point, dipole correction) then relaxed it for up to 12 steps, towards 0.12 eV/Å. Atoms tagged 0 stayed where the potentials put them, and those tagged 2 moved as one body. The undoped stacks' and crystalline oxides' values were calculated beforehand in the DFT code, with the same PAW files. A threshold shift is the vacuum step of a blank, which is the same stack with a layer of HfO₂, less this stack's.", "check_against_measurements": "This method missed its check: for six elements, differences between mean shifts were 0.32 V off, where 0.25 was allowed and predicting no change gives 0.44. That supports a large change's direction, and not its size. The other quantities are unchecked. No measured shift was compared for Nb.", "limits": "There is no silicon channel, gate metal or fixed charge, and the layer was put at the interface by hand. The potentials have no explicit long-range electrostatics. PET-MAD's energies favour large dipoles more than r²SCAN's do, so it probably exaggerates differences between layers. The slab's free faces can set its gap. The melt's height is fixed by an assumed volume for each oxide, which the added thickness mostly repeats.", "note": "This is one small glass. Its step scatters from glass to glass by 0.6 to 1.2 V, depending on the layer, so only the mean of many is a prediction. A state's shares are as the DFT code divides it among the atoms, and another division would give other shares.", "zero_of_the_shifts": "The blank only adds HfO₂ to HfO₂, which should shift nothing, yet its vacuum step lies 0.26 ± 0.05 V from that of the stack with no layer, for an unknown cause. So the zero of these shifts is unsure by about that much, and those from the blank were mostly more negative than the measured ones. This layer's mean shift is negative from the blank and positive from the stack with no layer, so the calculation doesn't show which way it moves a threshold.", "threshold_shift_of_all_cells_V": {"mean": -0.062, "standard_error": 0.082, "cells": 128, "mean_from_the_stack_with_no_layer": 0.203}, "r2SCAN": {"vacuum_step_hafnia_less_silica_eV": -1.968, "slab_gap_eV": 2.748, "highest_filled_state_shares": {"O": 0.95, "Si": 0.03, "Hf": 0.0, "Nb": 0.0, "Mg": 0.01}, "lowest_empty_state_shares": {"O": 0.35, "Si": 0.0, "Hf": 0.07, "Nb": 0.57, "Mg": 0.0}, "threshold_shift_V": 0.328, "largest_force_left_eV_per_angstrom": 0.118, "dopants": {"Mg": {"effective_coordination_number": 3.79, "oxygen_bond_angstrom": 2.006, "share_of_its_oxygens_on_Si": 0.53, "share_of_its_oxygens_on_Hf": 0.47}, "Nb": {"effective_coordination_number": 4.39, "oxygen_bond_angstrom": 1.895, "share_of_its_oxygens_on_Si": 0.33, "share_of_its_oxygens_on_Hf": 0.56}}, "Si_O_Si_bridges": 41, "oxygens_on_one_Si": 14, "O_O_bonds": 0}, "HSE06_on_that_structure": {"vacuum_step_hafnia_less_silica_eV": -2.143, "slab_gap_eV": 3.843}, "structure_from_the_learned_potentials": {"cell_angstrom": [10.5, 10.5, 29.0], "elements": "O O Si O Si O Si O O O O Si O Si O O Si O O O O O O Si O O O O Si O O O Si Si Si O O Si O O Si O Si O O Si Si O O Si O Si Si O Si Si O O O O O O O O O O O Si O O Si Si O O Hf Hf O O O Hf Hf O O O O Hf Hf O Hf O Hf Hf O O O O O O O Hf Hf O O O O O O O O O Hf Hf O O O Hf Hf O O Hf O Hf O O O O Hf O Hf Hf O Hf Hf O O O O O Hf O Hf O O O O O O O Nb O O O Mg O Nb Mg Mg O Nb Mg Nb O O O O O", "tags": "0000110011101101010100000011000010000101101100111010111101000110010010101112212211121221222121112122111121111221121212222122211122211222121212211111111111111111111111", "positions_angstrom": [[2.664, 7.051, 7.531], [5.564, 3.476, 8.002], [6.219, 0.589, 7.032], [2.446, 10.055, 8.942], [3.985, 5.391, 13.119], [6.949, 10.124, 10.457], [6.163, 3.412, 6.502], [1.375, 8.033, 5.498], [6.445, 0.537, 17.211], [6.739, 6.457, 10.05], [1.942, 4.179, 16.338], [8.824, 4.387, 7.32], [4.291, 5.36, 18.059], [4.521, 0.078, 13.758], [7.292, 1.156, 8.144], [0.82, 5.336, 10.817], [5.41, 6.345, 6.008], [4.148, 7.001, 9.918], [6.736, 7.254, 5.699], [0.271, 10.407, 10.216], [0.376, 8.959, 7.749], [8.032, 5.595, 8.0], [9.531, 3.603, 8.56], [0.558, 3.048, 8.582], [3.46, 4.846, 8.58], [6.916, 9.828, 6.298], [4.037, 1.249, 12.673], [6.296, 2.001, 10.743], [0.179, 8.973, 6.151], [4.008, 6.889, 5.314], [3.392, 2.081, 8.602], [5.607, 4.732, 5.684], [1.37, 6.651, 13.376], [7.649, 8.38, 6.49], [3.836, 6.4, 8.458], [9.908, 4.815, 6.179], [5.872, 1.86, 6.035], [4.876, 0.339, 16.81], [5.21, 6.528, 7.607], [1.168, 7.944, 9.992], [10.364, 1.383, 10.765], [7.77, 8.082, 8.1], [5.434, 6.832, 10.918], [9.29, 6.932, 10.019], [9.162, 8.438, 5.852], [3.307, 0.58, 7.98], [7.979, 6.797, 9.082], [0.182, 9.99, 14.383], [8.214, 9.035, 12.478], [0.934, 4.253, 6.074], [3.43, 3.868, 12.713], [4.21, 3.451, 8.866], [7.345, 1.071, 9.84], [3.322, 9.547, 14.06], [1.018, 9.343, 9.21], [6.787, 9.384, 11.939], [0.987, 2.714, 5.452], [4.346, 3.53, 10.448], [1.383, 4.032, 7.603], [1.86, 5.415, 5.44], [4.829, 0.07, 7.728], [0.864, 2.608, 10.118], [8.822, 1.556, 10.289], [2.594, 0.757, 6.525], [7.766, 3.491, 6.52], [5.949, 10.218, 13.103], [0.278, 0.039, 5.645], [2.464, 6.873, 5.911], [5.697, 8.209, 11.674], [0.528, 1.597, 7.834], [0.256, 6.811, 10.738], [1.073, 1.298, 6.304], [4.75, 3.089, 19.873], [9.154, 8.935, 17.984], [10.044, 5.179, 18.988], [2.487, 8.724, 23.265], [1.017, 8.728, 21.872], [7.996, 1.553, 18.775], [8.988, 8.736, 21.664], [2.489, 1.723, 23.265], [8.402, 8.34, 19.689], [10.126, 3.517, 20.144], [5.038, 0.124, 20.037], [1.342, 10.476, 23.686], [9.382, 6.65, 14.817], [2.488, 5.221, 23.262], [10.405, 3.474, 22.149], [2.615, 10.039, 19.476], [7.742, 5.226, 23.249], [3.786, 6.973, 23.635], [5.151, 6.975, 22.159], [3.34, 1.471, 19.619], [3.785, 10.474, 23.64], [4.97, 6.855, 20.044], [0.092, 1.835, 12.289], [2.137, 0.775, 15.876], [8.988, 1.725, 21.667], [1.612, 2.046, 18.816], [1.02, 5.223, 21.866], [5.149, 10.475, 22.162], [6.352, 6.086, 18.538], [8.383, 4.257, 15.224], [2.678, 7.489, 19.26], [10.325, 10.344, 19.964], [3.734, 8.729, 21.679], [8.162, 1.459, 15.146], [1.472, 7.61, 14.667], [6.985, 4.249, 18.806], [4.262, 1.561, 17.766], [6.264, 8.726, 21.866], [5.152, 3.474, 22.159], [10.429, 4.804, 15.521], [10.16, 6.104, 17.179], [6.266, 1.723, 21.872], [8.282, 6.438, 19.134], [10.407, 6.975, 22.148], [4.433, 8.863, 19.323], [9.039, 6.978, 23.617], [6.595, 10.473, 23.684], [7.741, 8.726, 23.251], [8.992, 5.227, 21.664], [8.628, 7.329, 16.468], [1.341, 3.475, 23.686], [9.037, 10.478, 23.628], [3.738, 1.722, 21.678], [10.143, 0.953, 17.298], [8.387, 0.125, 16.787], [1.624, 5.058, 19.22], [7.743, 1.724, 23.255], [10.403, 10.478, 22.152], [3.786, 3.47, 23.635], [1.212, 2.351, 16.74], [9.916, 1.777, 19.212], [6.266, 5.226, 21.865], [6.596, 3.478, 23.68], [1.344, 6.972, 23.68], [6.544, 8.383, 19.01], [9.036, 3.476, 23.62], [1.022, 8.889, 18.986], [3.738, 5.221, 21.679], [6.21, 2.498, 18.489], [1.02, 1.726, 21.87], [6.597, 6.977, 23.679], [10.444, 7.313, 19.911], [5.948, 3.25, 16.526], [4.447, 5.395, 14.63], [6.847, 6.535, 16.73], [8.356, 9.099, 15.548], [3.253, 5.712, 19.586], [2.838, 6.486, 12.723], [0.881, 5.12, 13.731], [4.857, 0.732, 15.232], [9.452, 8.381, 13.712], [0.123, 2.798, 15.1], [4.999, 2.698, 11.986], [9.993, 1.322, 14.033], [1.305, 3.866, 12.006], [6.246, 3.145, 13.374], [7.096, 3.028, 15.072], [3.813, 4.695, 16.226], [1.736, 9.504, 15.271], [1.306, 8.92, 17.051], [5.197, 5.671, 12.04], [0.263, 7.359, 12.356], [10.105, 3.586, 17.669], [4.361, 9.412, 17.361]]}, "structure_after_r2SCAN": {"cell_angstrom": [10.5, 10.5, 29.0], "elements": "O O Si O Si O Si O O O O Si O Si O O Si O O O O O O Si O O O O Si O O O Si Si Si O O Si O O Si O Si O O Si Si O O Si O Si Si O Si Si O O O O O O O O O O O Si O O Si Si O O Hf Hf O O O Hf Hf O O O O Hf Hf O Hf O Hf Hf O O O O O O O Hf Hf O O O O O O O O O Hf Hf O O O Hf Hf O O Hf O Hf O O O O Hf O Hf Hf O Hf Hf O O O O O Hf O Hf O O O O O O O Nb O O O Mg O Nb Mg Mg O Nb Mg Nb O O O O O", "tags": "0000110011101101010100000011000010000101101100111010111101000110010010101112212211121221222121112122111121111221121212222122211122211222121212211111111111111111111111", "positions_angstrom": [[2.664, 7.051, 7.531], [5.564, 3.476, 8.002], [6.219, 0.589, 7.032], [2.446, 10.055, 8.942], [4.03, 5.375, 13.046], [6.962, 10.092, 10.384], [6.163, 3.412, 6.502], [1.375, 8.033, 5.498], [6.482, 0.483, 17.079], [6.774, 6.478, 10.049], [1.977, 4.14, 16.206], [8.824, 4.387, 7.32], [4.352, 5.3, 17.924], [4.556, 0.049, 13.644], [7.292, 1.156, 8.144], [0.846, 5.288, 10.73], [5.41, 6.345, 6.008], [4.163, 7.015, 9.906], [6.736, 7.254, 5.699], [0.265, 10.359, 10.203], [0.376, 8.959, 7.749], [8.032, 5.595, 8.0], [9.531, 3.603, 8.56], [0.558, 3.048, 8.582], [3.46, 4.846, 8.58], [6.916, 9.828, 6.298], [4.002, 1.194, 12.574], [6.291, 1.966, 10.693], [0.179, 8.973, 6.151], [4.008, 6.889, 5.314], [3.392, 2.081, 8.602], [5.607, 4.732, 5.684], [1.415, 6.585, 13.274], [7.649, 8.38, 6.49], [3.836, 6.4, 8.458], [9.908, 4.815, 6.179], [5.872, 1.86, 6.035], [4.916, 0.319, 16.668], [5.21, 6.528, 7.607], [1.218, 7.91, 9.95], [10.374, 1.342, 10.729], [7.77, 8.082, 8.1], [5.454, 6.838, 10.891], [9.327, 6.918, 9.973], [9.162, 8.438, 5.852], [3.307, 0.58, 7.98], [7.999, 6.799, 9.066], [0.262, 9.892, 14.24], [8.248, 9.014, 12.379], [0.934, 4.253, 6.074], [3.485, 3.834, 12.715], [4.21, 3.451, 8.866], [7.358, 1.052, 9.811], [3.41, 9.461, 13.949], [1.034, 9.319, 9.197], [6.815, 9.371, 11.864], [0.987, 2.714, 5.452], [4.355, 3.537, 10.443], [1.383, 4.032, 7.603], [1.86, 5.415, 5.44], [4.829, 0.07, 7.728], [0.877, 2.578, 10.104], [8.83, 1.538, 10.276], [2.594, 0.757, 6.525], [7.766, 3.491, 6.52], [6.008, 10.262, 13.004], [0.278, 0.039, 5.645], [2.464, 6.873, 5.911], [5.704, 8.206, 11.67], [0.528, 1.597, 7.834], [0.296, 6.768, 10.663], [1.073, 1.298, 6.304], [4.825, 3.055, 19.732], [9.225, 8.885, 17.834], [10.069, 5.148, 18.845], [2.543, 8.695, 23.102], [1.073, 8.698, 21.708], [8.069, 1.485, 18.611], [9.044, 8.706, 21.501], [2.545, 1.694, 23.101], [8.447, 8.319, 19.534], [10.2, 3.486, 19.989], [5.088, 0.09, 19.877], [1.397, 10.447, 23.522], [9.434, 6.609, 14.673], [2.544, 5.192, 23.099], [10.461, 3.445, 21.986], [2.666, 10.016, 19.319], [7.798, 5.197, 23.086], [3.842, 6.944, 23.471], [5.207, 6.946, 21.996], [3.389, 1.439, 19.46], [3.841, 10.445, 23.477], [5.031, 6.818, 19.883], [0.126, 1.784, 12.248], [2.198, 0.699, 15.729], [9.044, 1.696, 21.504], [1.663, 2.006, 18.663], [1.076, 5.194, 21.703], [5.205, 10.446, 21.998], [6.415, 6.026, 18.394], [8.448, 4.212, 15.086], [2.745, 7.467, 19.101], [10.376, 10.312, 19.809], [3.79, 8.7, 21.516], [8.225, 1.403, 15.027], [1.549, 7.509, 14.588], [7.082, 4.193, 18.658], [4.305, 1.543, 17.618], [6.319, 8.697, 21.702], [5.208, 3.445, 21.995], [10.476, 4.752, 15.406], [10.182, 6.071, 17.047], [6.322, 1.694, 21.709], [8.308, 6.405, 19.042], [10.463, 6.946, 21.984], [4.495, 8.832, 19.146], [9.094, 6.949, 23.454], [6.651, 10.444, 23.52], [7.796, 8.697, 23.087], [9.047, 5.198, 21.501], [8.676, 7.3, 16.302], [1.397, 3.446, 23.522], [9.093, 10.449, 23.464], [3.793, 1.693, 21.515], [10.204, 0.917, 17.132], [8.428, 0.089, 16.667], [1.671, 5.06, 19.049], [7.799, 1.695, 23.092], [10.459, 10.449, 21.989], [3.842, 3.441, 23.471], [1.289, 2.286, 16.571], [9.993, 1.754, 19.038], [6.322, 5.197, 21.701], [6.652, 3.449, 23.517], [1.4, 6.943, 23.517], [6.594, 8.362, 18.842], [9.092, 3.447, 23.457], [1.08, 8.852, 18.838], [3.793, 5.192, 21.515], [6.284, 2.448, 18.358], [1.075, 1.697, 21.706], [6.653, 6.948, 23.515], [10.494, 7.276, 19.766], [6.052, 3.182, 16.409], [4.484, 5.456, 14.554], [6.913, 6.484, 16.603], [8.396, 9.074, 15.416], [3.303, 5.679, 19.431], [2.868, 6.432, 12.597], [0.921, 5.055, 13.612], [4.885, 0.729, 15.102], [9.495, 8.33, 13.572], [0.183, 2.739, 14.978], [5.002, 2.647, 11.943], [10.051, 1.232, 13.962], [1.317, 3.806, 11.928], [6.266, 3.129, 13.291], [7.171, 2.978, 14.947], [3.809, 4.711, 16.099], [1.813, 9.418, 15.13], [1.374, 8.858, 16.916], [5.241, 5.646, 11.976], [0.305, 7.307, 12.278], [10.159, 3.553, 17.528], [4.394, 9.387, 17.204]]}, "run_times": ["melt and quench of 2 cells with the learned potential PET-MAD, 64 runs (166 atoms): 3,460 to 5,289 s each on 4 vCPUs (AMD EPYC).", "r²SCAN relaxation, 128 runs (166 atoms): 103 to 1,461 s each on 16 vCPUs (AMD EPYC, Intel Xeon).", "HSE06 single point, 4 runs (166 atoms): 423 to 511 s each on 16 vCPUs (AMD EPYC)."]}